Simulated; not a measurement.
{"formula": "BCl3", "space_group": "P6_3/m", "property": "lattice thermal conductivity", "of": {"temperature_K": 600}, "method": {"name": "the phonons' Boltzmann equation with three-phonon, four-phonon and isotope scattering, and wave-like tunnelling between branches, on forces from r²SCAN+rVV10", "program": "The DFT code, phono3py 4.13 and FourPhonon 1.3, with our own scripts for the force constants", "known_error": "In our tests near 300 K, some in PBEsol, crystals that were too anharmonic for this method or had imaginary modes came out at 0.3 to 4 times the measured value."}, "notes": ["Wavevectors q are in the reciprocal axes of the conventional cell.", "The remaining notes are on the crystal's structure and ground state.", "In a crystal of molecules, the gap in r²SCAN+rVV10 was typically 35 to 45% narrower than by G₀W₀ in our tests."], "caution": "Some of these results are doubtful; see the notes after them.", "values": {"conductivity_W_per_m_K": null}, "structure": {"cell": {"a": 6.003, "c": 6.356}, "sites": [["B", "2c", "1/3", "2/3", 0.25], ["Cl", "6h", 0.0523, 0.3686, 0.25]], "relaxed_in": "r²SCAN+rVV10", "starting_structure": "a measured one from the Crystallography Open Database"}, "ground_state": {"method": "r²SCAN+rVV10", "program": "dft", "energy_above_hull_meV_per_atom": 0, "magnetic_order": "none"}, "notes_on_the_results": {"notes": ["The conductivity isn't settled, since at 600 K the calculated widths of its phonons are on average 64.6% of their frequencies, counting none as over 100%, and we trust this perturbation theory only up to 8%. Without four-phonon scattering, whose calculated rates are unsure once they are so high, the mean width would be 8.4%. The fitted force constants give no imaginary phonon.", "Much of the heat would pass by tunnelling between modes, which this method overestimates in a crystal of weakly bound layers, chains or molecules. The solution itself came to 0.86 W/(m K), as a mean over directions. That and the figures below may be far off, and count as no values. In our tests, crystals that were too anharmonic mostly came out at 0.4 to 0.9 times their measured conductivities, but CuI at 4 times. The force constants were fitted to the forces in 108 randomly displaced supercells, with Born charges found by perturbation theory with r²SCAN.", "By direction, the solution came to 1.26 W/(m K) in the plane of a and b, and 0.04 along c. The lowest isn't settled, since much of it is tunnelling between modes, which this method overestimates across weakly bound layers or chains. The middle principal value, 1.26, may be too high, since 98% of it is tunnelling between modes, which this method overestimates across weakly bound chains or molecules.", "The heat capacity is 1.54 MJ/(m³ K). In displacements as large as classical thermal motion's, the cubic forces are 24% of the harmonic ones. The strongest bonds set that figure, which says little of a loosely held atom. Over all the modes, most of which carry little heat, the phonons' widths are on average 64.6% of their frequencies, and would be 8.4% without four-phonon scattering. Four-phonon collisions make 65% of the scattering of those that carry the heat.", "Half of the heat is carried by phonons below 26 cm⁻¹, and nine tenths below 72, in a spectrum that reaches 981 and whose widest gap runs from 471 to 920. Half is carried by free paths of over 0.40 nm, in modes that hold 0.85% of the heat capacity. Half is carried by phonons that are faster than 1.5 km/s, and half by those that live longer than 0.28 ps. These medians follow whichever modes still carry the heat, so more scattering can raise them.", "By frequency, in steps of 50 cm⁻¹ from zero, the shares of the heat are 84, 8, 0, 0, 0 and 4%, with 5% above 300. By branch, counted from the lowest at each wavevector, the first 6 carry 25, 27, 28, 3, 2 and 1%, and the other 18 together 14%.", "These are the 8 modes with the largest shares of the heat on this mesh of 1,331 wavevectors, each with its number of equivalent wavevectors, its frequency, speed and lifetime, and their joint share: branch 3 at q = (1/11, 0, 1/11), ×12, 17 cm⁻¹, 2.3 km/s, 0.67 ps, 5.1%; branch 2 at q = (1/11, 0, 1/11), ×12, 12 cm⁻¹, 1.6 km/s, 1.2 ps, 4.4%; branch 3 at q = (1/11, 0, 0), ×6, 14 cm⁻¹, 2.4 km/s, 0.78 ps, 4.0%; branch 2 at q = (1/11, 0, 0), ×6, 10 cm⁻¹, 1.8 km/s, 1.4 ps, 3.6%; branch 3 at q = (0, 0, 1/11), ×2, 13 cm⁻¹, 2.7 km/s, 1.7 ps, 3.0%; branch 1 at q = (1/11, 0, 1/11), ×12, 11 cm⁻¹, 1.4 km/s, 0.95 ps, 2.8%; branch 3 at q = (1/11, 0, 2/11), ×12, 27 cm⁻¹, 2.4 km/s, 0.35 ps, 2.2%; branch 1 at q = (1/11, 0, 0), ×6, 6 cm⁻¹, 1.1 km/s, 2.1 ps, 2.1%. The modes nearest Γ also stand for the longer waves that the mesh misses, so their shares, and those of the lowest frequencies, depend on the mesh. The four-phonon rates are sampled at random, so the lifetime and share of a mode that is scattered mostly that way can be far off.", "It would be 16% higher without four-phonon scattering, the same with one isotope of each element, and the same by relaxation times. Tunnelling between modes gives 98% of it, or 0.84 W/(m K), which is left out of the shares of the heat above. In grains of 100 nm, whose walls scatter every phonon, it is 0.86 W/(m K), or 100% as much. That includes 0.84 W/(m K) of tunnelling, which was calculated again with the walls' scattering added to the modes' widths. Of the heat in those grains, tunnelling aside, half is carried below 26 cm⁻¹ and nine tenths below 73, and the lowest three branches carry 80%. Tunnelling isn't calculated again for the mean values without four-phonon scattering and with one isotope of each element, but is held at 0.84 W/(m K).", "By the fitted force constants, the lowest optical mode at Γ is 47 cm⁻¹, moving the atoms mostly perpendicular to c, with 91% of its kinetic energy on Cl; and the lowest mode of the waves that double the cell, at A, is 32 cm⁻¹, moving the atoms mostly perpendicular to c, with 91% of its kinetic energy on Cl. Under 40 cm⁻¹ the fit can be off by tens of cm⁻¹, and can hide a weak instability. A mode can be low because its atoms are heavy, so these shares needn't show which atom is held most loosely.", "At 600 K its phonons are strongly damped. Heat then also shifts their frequencies, which is left out, and can change the value by a third or more. The widths and the four-phonon share may be too high, and the conductivity too low, since the crystal has stiff bonds, with phonons up to 981 cm⁻¹, and where such bonds swing, as in a molecular ion, this method can overstate four-phonon scattering.", "A separate calculation of its harmonic spectrum, by frozen waves, found no imaginary mode at its own wavevectors.", "The remaining notes are on the crystal's structure and ground state.", "Its volume ends 5% smaller than in the measured structure from which it began. The calculation leaves out thermal and zero-point expansion."]}, "run_times": {"this_property": ["Drawing of randomly displaced supercells: 2 s on 4 vCPUs (AMD EPYC).", "r²SCAN+rVV10 single point, 108 runs: from 10 s (24 atoms, 4 k-points) to 26 s (40 atoms, 4 k-points) on 4 vCPUs (Intel Xeon), summing to 33 min.", "r²SCAN+rVV10 single point, 4 runs (2×2×2 k-mesh): from 4 s (32 atoms) to 9 s (40 atoms) on 16 vCPUs, summing to 24 s.", "r²SCAN DFPT permittivity and Born charges with their ground state (8 atoms, 4×4×4 k-mesh, further k-points of its own for the field's response): 17 s on 4 vCPUs (Intel Xeon).", "phono3py and FourPhonon, phonon Boltzmann transport with three-phonon scattering and randomly sampled four-phonon processes, after a fit of force constants to given forces (8 atoms, 1,331 three-phonon q-points): 3.8 min on 16 vCPUs (AMD EPYC).", "Together these used 3.3 vCPU-hours."]}}